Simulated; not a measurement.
{"material": "amorphous SiO₂/largely crystalline HfO₂ with an oxide layer of 50% Ce and 50% Gd", "family": "dipole layers between amorphous silica and largely crystalline hafnia", "design": {"dopant": "Ce", "codopant": "Gd", "share": 50}, "added_cations_1e14_per_cm2": {"Ce": 3.63, "Gd": 3.63}, "method": "Learned potentials made this structure. NEP89 quenched the two films, and PET-MAD relaxed them, and then, with every mass set to 25 u, melted the middle of the stack at 5000 K, held it at 3200 K for 4.5 ps, cooled it to 1400 K in 9 ps and then to 100 K, and relaxed it. r²SCAN in VASP at 420 eV (PAW, Γ point, dipole correction) then relaxed it for up to 12 steps, towards 0.12 eV/Å. Atoms tagged 0 stayed where the potentials put them, and those tagged 2 moved as one body. A threshold shift is the vacuum step of a blank, which is the same stack with a layer of HfO₂, less this stack's. The learned potential is poor for open 4f shells, so it melted Y in place of Gd, and only the DFT relaxation tells the two apart. There Gd is trivalent, with its 4f electrons held in the core, so their levels are left out of the gap. Our DFT code has no PAW file of Eu, Gd or Yb with 4f in the core, so VASP calculated these cells. The undoped ones are our DFT code's.", "check_against_measurements": "This method missed its check: for six elements, differences between mean shifts were 0.32 V off, where 0.25 was allowed and predicting no change gives 0.44. That supports a large change's direction, and not its size. The other quantities are unchecked. No measured shift was compared for Ce. Measured with Gd alone, in other stacks: about −0.35 V from a cap of unknown dose, though +0.11 V without the gate's silicon overlayer (Caraveo-Frescas et al., Applied Physics Letters, 2012).", "limits": "There is no silicon channel, gate metal or fixed charge, and the layer was put at the interface by hand. The potentials have no explicit long-range electrostatics. PET-MAD's energies favour large dipoles more than r²SCAN's do, so it probably exaggerates differences between layers. The slab's free faces can set its gap. The melt's height is fixed by an assumed volume for each oxide, which the added thickness mostly repeats.", "note": "This is one small glass. Its step scatters from glass to glass by 0.6 to 1.2 V, depending on the layer, so only the mean of many is a prediction. A state's shares are of its weight inside VASP's PAW spheres, and another division would give other shares.", "zero_of_the_shifts": "The blank only adds HfO₂ to HfO₂, which should shift nothing, yet its vacuum step lies 0.26 ± 0.05 V from that of the stack with no layer, for an unknown cause. So the zero of these shifts is unsure by about that much, and those from the blank were mostly more negative than the measured ones.", "threshold_shift_of_all_cells_V": {"mean": -0.372, "standard_error": 0.061, "cells": 125, "mean_from_the_stack_with_no_layer": -0.116}, "r2SCAN": {"vacuum_step_hafnia_less_silica_eV": -1.397, "slab_gap_eV": 1.407, "highest_filled_state_shares": {"O": 0.85, "Si": 0.0, "Hf": 0.02, "Gd": 0.02, "Ce": 0.11}, "lowest_empty_state_shares": {"O": 0.02, "Si": 0.0, "Hf": 0.0, "Gd": 0.0, "Ce": 0.98}, "threshold_shift_V": -0.229, "largest_force_left_eV_per_angstrom": 0.044, "dopants": {"Ce": {"effective_coordination_number": 4.83, "oxygen_bond_angstrom": 2.211, "share_of_its_oxygens_on_Si": 0.4, "share_of_its_oxygens_on_Hf": 0.6}, "Gd": {"effective_coordination_number": 5.4, "oxygen_bond_angstrom": 2.295, "share_of_its_oxygens_on_Si": 0.56, "share_of_its_oxygens_on_Hf": 0.39}}, "Si_O_Si_bridges": 38, "oxygens_on_one_Si": 19, "O_O_bonds": 0}, "structure_from_the_learned_potentials": {"cell_angstrom": [10.5, 10.5, 29.0], "elements": "O Si O O O O O O O O O O O Si Si Si O O Si Si O O O O Si Si O Si Si O Si O Si O O O O Si O Si Si O O O Si O O O O O Si O O O O O O O Si O Si O Si O O Si Si Si Si O O O O Hf O O O Hf O O O Hf O O Hf O O Hf Hf O O Hf O O O O Hf O O O O Hf Hf O Hf O Hf Hf O Hf O O O Hf O O Hf O O Hf O O O Hf Hf O Hf O O O O Hf Hf O O Hf O O O O O Hf O O O O O Gd O Ce O O O Gd O O Gd Ce Ce O O O O O Gd Ce", "tags": "1001100011101111001100100000111001101100011111010110100111100001110011001211212221112211222111111221212222212112122211212211211122122112211122211111111111111111111111", "positions_angstrom": [[6.805, 8.771, 13.526], [8.002, 7.991, 5.904], [7.133, 3.147, 7.275], [7.636, 6.809, 9.442], [0.901, 6.88, 10.251], [8.863, 3.274, 5.367], [6.727, 7.056, 5.517], [1.797, 2.548, 8.354], [9.362, 6.696, 11.883], [5.886, 6.226, 12.294], [9.319, 2.586, 18.581], [3.029, 1.208, 6.44], [0.432, 8.91, 12.126], [7.74, 8.421, 14.83], [0.101, 2.779, 11.833], [7.65, 0.008, 17.267], [7.755, 9.486, 5.242], [6.931, 1.698, 5.018], [5.764, 4.725, 11.668], [2.502, 5.625, 16.162], [6.109, 5.636, 7.65], [7.339, 0.576, 7.378], [0.508, 0.451, 9.208], [2.779, 5.827, 8.256], [5.842, 5.8, 6.063], [6.678, 1.872, 8.145], [9.803, 2.257, 7.823], [6.895, 0.259, 5.82], [3.844, 9.536, 9.57], [7.196, 7.034, 15.526], [10.218, 5.597, 12.805], [10.271, 7.116, 8.035], [10.006, 3.238, 6.504], [3.626, 2.147, 16.405], [3.952, 6.434, 16.297], [5.298, 10.439, 5.822], [5.663, 5.021, 10.05], [7.895, 3.142, 10.481], [10.113, 4.796, 6.95], [2.876, 5.554, 6.656], [8.895, 7.682, 8.694], [7.067, 1.975, 9.691], [8.06, 4.34, 9.377], [3.034, 0.461, 9.908], [10.39, 7.817, 11.131], [7.075, 3.727, 11.764], [8.03, 8.326, 7.489], [3.228, 6.055, 10.862], [1.516, 6.285, 6.071], [2.139, 7.429, 18.409], [1.759, 1.432, 9.634], [4.183, 9.732, 7.988], [9.31, 8.091, 14.639], [0.881, 2.665, 5.855], [4.234, 6.1, 5.932], [9.298, 8.516, 10.032], [1.378, 2.175, 11.018], [2.843, 8.277, 9.481], [2.426, 6.728, 9.64], [3.01, 3.944, 6.462], [10.464, 6.344, 6.611], [6.355, 4.455, 5.248], [4.367, 0.51, 7.025], [0.297, 4.388, 11.875], [10.076, 10.164, 6.74], [6.862, 5.397, 9.048], [2.219, 2.569, 6.774], [7.271, 3.165, 5.662], [10.188, 0.683, 7.854], [5.113, 9.171, 10.527], [9.401, 7.14, 5.605], [5.075, 1.674, 7.928], [7.689, 4.712, 19.56], [9.261, 10.02, 23.554], [2.701, 4.679, 14.814], [9.574, 7.165, 18.078], [5.76, 8.557, 22.161], [7.395, 3.264, 18.102], [2.261, 0.78, 21.974], [2.261, 3.305, 22.162], [7.511, 0.814, 23.93], [5.92, 5.715, 16.376], [3.826, 4.685, 19.834], [10.395, 4.257, 16.539], [7.51, 7.438, 22.45], [4.009, 6.064, 23.922], [0.567, 1.808, 16.376], [0.503, 8.7, 18.2], [2.261, 10.022, 23.555], [4.012, 8.872, 23.982], [9.259, 0.774, 21.971], [5.791, 5.898, 19.777], [0.446, 9.99, 19.832], [7.49, 7.135, 20.363], [0.474, 4.832, 19.474], [5.517, 4.274, 15.105], [5.66, 0.755, 19.848], [4.011, 0.814, 23.925], [2.261, 8.555, 22.163], [5.851, 7.053, 18.142], [5.761, 6.031, 21.969], [2.264, 0.601, 19.894], [4.011, 2.189, 22.455], [9.26, 3.3, 22.166], [5.761, 4.773, 23.551], [7.508, 3.624, 23.98], [4.009, 7.44, 22.452], [9.429, 0.926, 19.83], [7.51, 8.872, 23.977], [0.638, 3.332, 18.131], [3.977, 1.995, 20.279], [0.512, 3.621, 23.98], [7.523, 1.628, 20.281], [5.762, 10.023, 23.554], [9.262, 8.551, 22.162], [0.508, 6.062, 23.93], [9.211, 6.156, 19.827], [5.67, 2.164, 18.419], [9.264, 6.024, 21.97], [2.211, 6.008, 19.814], [2.255, 6.028, 21.972], [4.011, 3.623, 23.98], [2.21, 2.075, 18.462], [2.209, 0.531, 16.382], [0.51, 7.435, 22.456], [4.097, 9.972, 19.923], [3.947, 3.22, 18.418], [2.459, 0.026, 14.501], [0.511, 8.871, 23.982], [7.51, 6.065, 23.922], [5.579, 4.548, 18.039], [2.26, 4.772, 23.554], [7.51, 2.187, 22.456], [6.41, 10.133, 18.302], [10.37, 2.22, 13.333], [0.511, 2.186, 22.454], [5.76, 3.306, 22.16], [9.272, 2.482, 10.938], [2.298, 9.996, 18.184], [0.466, 7.216, 20.384], [5.763, 0.78, 21.973], [9.261, 4.772, 23.554], [0.508, 0.812, 23.926], [4.089, 7.162, 20.267], [2.43, 4.642, 17.543], [0.733, 9.418, 16.36], [0.583, 1.986, 20.356], [4.554, 9.656, 14.307], [5.159, 1.138, 13.805], [3.236, 6.024, 12.958], [4.476, 4.053, 12.371], [8.999, 10.196, 18.184], [7.795, 4.556, 16.636], [9.46, 6.2, 15.998], [7.494, 9.617, 15.916], [1.242, 6.626, 15.929], [6.718, 7.999, 11.447], [9.542, 2.787, 15.232], [4.186, 8.523, 18.162], [1.026, 6.458, 13.228], [9.417, 4.958, 14.061], [3.289, 7.988, 13.588], [4.116, 9.638, 16.405], [7.742, 1.578, 16.753], [1.067, 8.593, 14.224], [4.233, 2.791, 14.401]]}, "structure_after_r2SCAN": {"cell_angstrom": [10.5, 10.5, 29.0], "elements": "O Si O O O O O O O O O O O Si Si Si O O Si Si O O O O Si Si O Si Si O Si O Si O O O O Si O Si Si O O O Si O O O O O Si O O O O O O O Si O Si O Si O O Si Si Si Si O O O O Hf O O O Hf O O O Hf O O Hf O O Hf Hf O O Hf O O O O Hf O O O O Hf Hf O Hf O Hf Hf O Hf O O O Hf O O Hf O O Hf O O O Hf Hf O Hf O O O O Hf Hf O O Hf O O O O O Hf O O O O O Gd O Ce O O O Gd O O Gd Ce Ce O O O O O Gd Ce", "tags": "1001100011101111001100100000111001101100011111010110100111100001110011001211212221112211222111111221212222212112122211212211211122122112211122211111111111111111111111", "positions_angstrom": [[7.099, 8.925, 13.423], [8.002, 7.991, 5.904], [7.133, 3.147, 7.275], [7.676, 6.787, 9.428], [0.948, 6.952, 10.191], [8.863, 3.274, 5.367], [6.727, 7.056, 5.517], [1.797, 2.548, 8.354], [9.493, 6.812, 11.881], [6.041, 6.325, 12.19], [9.686, 2.788, 18.406], [3.029, 1.208, 6.44], [0.578, 9.054, 11.987], [8.047, 8.594, 14.72], [0.178, 2.862, 11.776], [7.993, 0.183, 17.146], [7.755, 9.486, 5.242], [6.931, 1.698, 5.018], [5.894, 4.797, 11.637], [2.837, 5.812, 16.068], [6.109, 5.636, 7.65], [7.339, 0.576, 7.378], [0.547, 0.462, 9.224], [2.779, 5.827, 8.256], [5.842, 5.8, 6.063], [6.678, 1.872, 8.145], [9.803, 2.257, 7.823], [6.895, 0.259, 5.82], [3.904, 9.563, 9.582], [7.514, 7.202, 15.408], [10.408, 5.699, 12.72], [10.271, 7.116, 8.035], [10.006, 3.238, 6.504], [3.983, 2.334, 16.343], [4.308, 6.58, 16.156], [5.298, 10.439, 5.822], [5.717, 4.989, 10.02], [7.968, 3.156, 10.446], [10.113, 4.796, 6.95], [2.876, 5.554, 6.656], [8.895, 7.682, 8.694], [7.099, 1.99, 9.688], [8.123, 4.34, 9.323], [3.078, 0.477, 9.913], [10.48, 7.921, 11.073], [7.195, 3.792, 11.738], [8.03, 8.326, 7.489], [3.252, 6.02, 10.845], [1.516, 6.285, 6.071], [2.522, 7.619, 18.25], [1.804, 1.445, 9.636], [4.183, 9.732, 7.988], [9.62, 8.298, 14.53], [0.881, 2.665, 5.855], [4.234, 6.1, 5.932], [9.285, 8.552, 10.019], [1.456, 2.229, 10.998], [2.957, 8.267, 9.526], [2.477, 6.732, 9.634], [3.01, 3.944, 6.462], [10.464, 6.344, 6.611], [6.355, 4.455, 5.248], [4.367, 0.51, 7.025], [0.351, 4.472, 11.748], [10.091, 10.146, 6.78], [6.903, 5.38, 9.017], [2.219, 2.569, 6.774], [7.271, 3.165, 5.662], [10.226, 0.69, 7.87], [5.204, 9.268, 10.52], [9.401, 7.14, 5.605], [5.075, 1.674, 7.928], [8.077, 4.941, 19.403], [9.65, 10.236, 23.371], [2.969, 4.816, 14.746], [9.958, 7.384, 17.958], [6.15, 8.773, 21.977], [7.748, 3.45, 18.023], [2.65, 0.996, 21.791], [2.651, 3.521, 21.979], [7.901, 1.03, 23.746], [6.266, 5.848, 16.219], [4.196, 4.902, 19.682], [10.751, 4.45, 16.467], [7.899, 7.654, 22.267], [4.399, 6.281, 23.738], [0.941, 2.019, 16.29], [0.897, 8.896, 18.09], [2.651, 10.238, 23.372], [4.401, 9.088, 23.798], [9.648, 0.99, 21.788], [6.178, 6.122, 19.61], [0.824, 10.222, 19.679], [7.877, 7.354, 20.193], [0.841, 5.049, 19.355], [5.805, 4.507, 14.911], [6.033, 0.955, 19.698], [4.401, 1.03, 23.742], [2.651, 8.771, 21.98], [6.203, 7.242, 17.978], [6.151, 6.247, 21.786], [2.648, 0.803, 19.742], [4.4, 2.406, 22.271], [9.65, 3.516, 21.982], [6.15, 4.99, 23.367], [7.897, 3.84, 23.797], [4.399, 7.657, 22.269], [9.804, 1.134, 19.663], [7.899, 9.088, 23.794], [1.018, 3.521, 18.05], [4.366, 2.207, 20.128], [0.902, 3.837, 23.797], [7.899, 1.858, 20.091], [6.151, 10.239, 23.371], [9.652, 8.767, 21.979], [0.898, 6.278, 23.747], [9.602, 6.372, 19.68], [6.034, 2.353, 18.277], [9.654, 6.24, 21.786], [2.592, 6.204, 19.649], [2.645, 6.245, 21.788], [4.401, 3.84, 23.797], [2.591, 2.275, 18.349], [2.568, 0.719, 16.27], [0.9, 7.651, 22.272], [4.468, 10.198, 19.768], [4.324, 3.411, 18.292], [2.792, 0.328, 14.361], [0.901, 9.087, 23.798], [7.9, 6.281, 23.738], [5.952, 4.732, 17.914], [2.65, 4.989, 23.37], [7.899, 2.403, 22.272], [6.756, 10.315, 18.178], [10.509, 2.342, 13.299], [0.901, 2.402, 22.271], [6.15, 3.522, 21.976], [9.346, 2.498, 10.907], [2.669, 10.183, 18.063], [0.858, 7.452, 20.208], [6.153, 0.996, 21.79], [9.65, 4.988, 23.371], [0.898, 1.028, 23.742], [4.475, 7.377, 20.091], [2.766, 4.85, 17.459], [1.1, 9.63, 16.248], [0.947, 2.21, 20.176], [4.87, 9.853, 14.126], [5.531, 1.345, 13.684], [3.452, 6.172, 12.928], [4.596, 4.161, 12.339], [9.346, 10.396, 18.055], [8.138, 4.687, 16.504], [9.802, 6.4, 15.902], [7.813, 9.799, 15.796], [1.599, 6.829, 15.799], [6.915, 8.134, 11.361], [9.814, 2.975, 15.236], [4.552, 8.721, 18.021], [1.233, 6.556, 13.108], [9.678, 5.06, 14.017], [3.519, 8.188, 13.441], [4.42, 9.853, 16.236], [8.08, 1.757, 16.649], [1.353, 8.812, 14.075], [4.493, 2.932, 14.308]]}, "run_times": ["melt and quench of 2 cells with the learned potential PET-MAD, 64 runs (166 atoms): 2,301 to 6,951 s each on 4 vCPUs (AMD EPYC, Intel Xeon).", "r²SCAN relaxation in VASP, 128 runs (166 atoms): 1,410 to 22,341 s each on 16 vCPUs (AMD EPYC, Intel Xeon).", "HSE06 single point in VASP, 4 runs (166 atoms): 1,555 to 2,785 s each on 16 vCPUs (AMD EPYC, Intel Xeon)."]}